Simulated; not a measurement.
{"material": "amorphous SiO₂/largely crystalline HfO₂ with an oxide layer of 75% Na and 25% In", "family": "dipole layers between amorphous silica and largely crystalline hafnia", "design": {"dopant": "In", "codopant": "Na", "share": 75}, "added_cations_1e14_per_cm2": {"In": 1.81, "Na": 5.44}, "method": "Learned potentials made this structure. NEP89 quenched the two films, and PET-MAD relaxed them, and then, with every mass set to 25 u, melted the middle of the stack at 5000 K, held it at 3200 K for 4.5 ps, cooled it to 1400 K in 9 ps and then to 100 K, and relaxed it. r²SCAN at 500 eV (PAW, Γ point, dipole correction) then relaxed it for up to 12 steps, towards 0.12 eV/Å. Atoms tagged 0 stayed where the potentials put them, and those tagged 2 moved as one body. The undoped stacks' and crystalline oxides' values were calculated beforehand in the DFT code, with the same PAW files. A threshold shift is the vacuum step of a blank, which is the same stack with a layer of HfO₂, less this stack's.", "check_against_measurements": "This method missed its check: for six elements, differences between mean shifts were 0.32 V off, where 0.25 was allowed and predicting no change gives 0.44. That supports a large change's direction, and not its size. The other quantities are unchecked. No measured shift was compared for In. No measured shift was compared for Na.", "limits": "There is no silicon channel, gate metal or fixed charge, and the layer was put at the interface by hand. The potentials have no explicit long-range electrostatics. PET-MAD's energies favour large dipoles more than r²SCAN's do, so it probably exaggerates differences between layers. The slab's free faces can set its gap. The melt's height is fixed by an assumed volume for each oxide, which the added thickness mostly repeats.", "note": "This is one small glass. Its step scatters from glass to glass by 0.6 to 1.2 V, depending on the layer, so only the mean of many is a prediction. A state's shares are as the DFT code divides it among the atoms, and another division would give other shares.", "zero_of_the_shifts": "The blank only adds HfO₂ to HfO₂, which should shift nothing, yet its vacuum step lies 0.26 ± 0.05 V from that of the stack with no layer, for an unknown cause. So the zero of these shifts is unsure by about that much, and those from the blank were mostly more negative than the measured ones.", "threshold_shift_of_all_cells_V": {"mean": -1.382, "standard_error": 0.087, "cells": 126, "mean_from_the_stack_with_no_layer": -1.115}, "r2SCAN": {"vacuum_step_hafnia_less_silica_eV": 0.071, "slab_gap_eV": 3.722, "highest_filled_state_shares": {"Si": 0.0, "O": 0.95, "Hf": 0.04, "Na": 0.01, "In": 0.0}, "lowest_empty_state_shares": {"Si": 0.06, "O": 0.55, "Hf": 0.07, "Na": 0.06, "In": 0.27}, "threshold_shift_V": -1.611, "largest_force_left_eV_per_angstrom": 0.114, "dopants": {"In": {"effective_coordination_number": 4.04, "oxygen_bond_angstrom": 2.066, "share_of_its_oxygens_on_Si": 0.44, "share_of_its_oxygens_on_Hf": 0.67}, "Na": {"effective_coordination_number": 4.45, "oxygen_bond_angstrom": 2.345, "share_of_its_oxygens_on_Si": 0.63, "share_of_its_oxygens_on_Hf": 0.56}}, "Si_O_Si_bridges": 41, "oxygens_on_one_Si": 14, "O_O_bonds": 0}, "structure_from_the_learned_potentials": {"cell_angstrom": [10.5, 10.5, 29.0], "elements": "Si O Si O O O O Si Si Si O Si Si O O O O O Si O O O Si Si O O Si O O Si Si O Si O O O O O Si O O Si O O O O O Si Si O O O O Si Si O O O O O O Si Si O O O O Si O Si O O O Hf Hf O Hf Hf O Hf Hf O O O O O O O O O Hf Hf Hf O O O O O O O Hf Hf Hf Hf O O O O Hf O O O Hf O O Hf O O O O O Hf O O O O O Hf O O O O Hf O Hf Hf Hf Hf O O O O O Hf O Na In In Na O Na Na Na O O O O Na", "tags": "11111001000011011001110101010110000100111000010100101100000111001011101122211121121121111122211112121112121211111212221211212212111211111211122111111111111111", "positions_angstrom": [[6.282, 6.934, 9.73], [5.613, 9.954, 18.189], [1.822, 4.322, 10.784], [3.556, 1.376, 12.42], [7.165, 0.376, 9.915], [4.228, 0.771, 6.191], [3.615, 0.023, 8.546], [10.058, 6.186, 10.3], [8.544, 1.323, 6.307], [1.654, 8.799, 6.811], [7.317, 7.693, 6.288], [6.32, 3.353, 6.343], [6.396, 5.707, 12.596], [5.198, 4.477, 9.172], [10.498, 6.438, 8.732], [6.217, 5.96, 11.03], [8.879, 5.106, 10.238], [3.289, 8.769, 6.642], [4.272, 9.977, 7.16], [6.735, 8.353, 10.272], [1.51, 9.307, 14.614], [5.39, 4.979, 13.61], [1.027, 1.058, 6.022], [5.9, 3.053, 9.379], [3.034, 5.487, 8.208], [4.904, 2.112, 10.254], [7.544, 6.204, 6.931], [5.487, 2.337, 15.33], [8.376, 9.32, 8.171], [5.062, 1.396, 11.722], [8.354, 3.897, 11.192], [3.107, 3.1, 7.317], [0.102, 6.146, 7.152], [7.594, 2.522, 5.758], [7.888, 10.376, 5.891], [9.494, 2.943, 11.664], [9.104, 5.886, 6.624], [1.35, 9.315, 8.353], [2.07, 1.423, 11.756], [9.792, 0.225, 10.008], [0.777, 5.478, 11.145], [2.081, 4.222, 7.852], [1.308, 1.248, 7.628], [0.946, 4.78, 6.845], [2.177, 1.953, 5.244], [1.742, 3.03, 11.76], [8.712, 1.345, 7.951], [6.774, 9.769, 11.044], [7.343, 9.203, 6.891], [6.665, 4.953, 6.35], [7.273, 3.207, 10.193], [1.139, 9.95, 5.764], [5.34, 10.296, 11.57], [4.046, 5.536, 9.436], [8.544, 0.18, 9.075], [5.803, 9.532, 7.283], [6.145, 2.661, 7.821], [0.892, 7.412, 6.503], [7.179, 6.339, 8.51], [6.673, 7.09, 13.384], [1.455, 3.734, 9.284], [0.896, 0.238, 14.232], [2.012, 0.276, 8.739], [4.918, 3.121, 5.506], [3.267, 5.051, 10.783], [10.025, 1.533, 5.662], [1.934, 0.856, 10.234], [6.883, 9.442, 17.302], [9.838, 0.313, 14.635], [3.613, 2.255, 6.017], [4.699, 7.011, 9.348], [7.846, 9.681, 12.237], [1.988, 9.577, 21.907], [8.994, 7.905, 23.037], [0.255, 5.469, 21.429], [0.337, 8.471, 19.147], [8.86, 2.506, 20.752], [9.125, 1.463, 16.293], [9.004, 4.479, 21.934], [2.519, 5.61, 15.754], [8.934, 7.245, 19.09], [7.245, 6.66, 23.165], [3.017, 3.967, 14.835], [7.224, 1.169, 20.671], [5.492, 1.513, 22.612], [8.405, 2.502, 14.699], [7.935, 8.762, 18.343], [0.057, 0.294, 17.154], [1.028, 0.462, 12.552], [3.435, 2.523, 17.209], [3.735, 0.178, 22.444], [7.236, 0.177, 22.456], [5.492, 7.914, 23.031], [2.689, 9.865, 18.624], [3.696, 3.661, 20.3], [0.746, 5.508, 14.97], [1.66, 1.554, 14.732], [3.747, 9.1, 23.747], [9.273, 2.345, 18.662], [8.995, 1.509, 22.627], [1.841, 7.014, 18.976], [3.533, 2.118, 15.309], [4.134, 0.776, 18.284], [3.755, 5.472, 21.427], [3.636, 6.048, 19.393], [1.994, 1.513, 22.609], [7.387, 6.124, 19.478], [1.983, 7.006, 21.23], [4.077, 4.157, 18.234], [3.755, 1.105, 20.539], [9.43, 6.487, 17.302], [7.631, 0.172, 16.557], [2.044, 2.566, 20.903], [5.505, 4.486, 21.924], [2.153, 7.415, 17.051], [0.234, 0.175, 22.454], [5.485, 7.006, 21.225], [3.744, 6.658, 23.168], [2.108, 4.761, 17.649], [0.24, 9.095, 23.756], [3.812, 0.199, 16.24], [6.692, 3.302, 14.242], [7.234, 9.098, 23.756], [7.331, 5.064, 15.412], [2.004, 4.483, 21.926], [0.245, 6.654, 23.174], [7.258, 3.635, 20.389], [7.26, 5.47, 21.427], [0.253, 3.511, 20.469], [6.149, 2.146, 12.619], [7.672, 4.625, 12.55], [5.494, 9.578, 21.895], [5.791, 6.478, 15.395], [0.223, 0.873, 20.595], [9.346, 5.513, 15.674], [0.838, 10.458, 18.884], [5.603, 2.577, 20.841], [1.991, 7.909, 23.036], [4.786, 5.353, 16.792], [9.193, 7.209, 14.624], [10.02, 3.543, 16.498], [8.998, 7.002, 21.229], [8.988, 9.573, 21.91], [0.357, 3.564, 18.333], [6.316, 8.172, 16.353], [0.595, 3.456, 13.825], [3.082, 8.866, 15.868], [8.58, 7.923, 12.901], [10.125, 8.684, 16.086], [1.654, 2.094, 18.876], [8.828, 1.115, 12.693], [5.574, 7.635, 19.166], [10.194, 2.346, 9.525], [0.293, 5.759, 19.369], [5.284, 2.502, 18.783], [3.85, 7.099, 14.993], [9.652, 7.489, 11.141], [0.513, 9.231, 10.878]]}, "structure_after_r2SCAN": {"cell_angstrom": [10.5, 10.5, 29.0], "elements": "Si O Si O O O O Si Si Si O Si Si O O O O O Si O O O Si Si O O Si O O Si Si O Si O O O O O Si O O Si O O O O O Si Si O O O O Si Si O O O O O O Si Si O O O O Si O Si O O O Hf Hf O Hf Hf O Hf Hf O O O O O O O O O Hf Hf Hf O O O O O O O Hf Hf Hf Hf O O O O Hf O O O Hf O O Hf O O O O O Hf O O O O O Hf O O O O Hf O Hf Hf Hf Hf O O O O O Hf O Na In In Na O Na Na Na O O O O Na", "tags": "11111001000011011001110101010110000100111000010100101100000111001011101122211121121121111122211112121112121211111212221211212212111211111211122111111111111111", "positions_angstrom": [[6.285, 6.921, 9.737], [5.59, 9.727, 18.12], [1.809, 4.31, 10.794], [3.556, 1.368, 12.44], [7.162, 0.375, 9.902], [4.228, 0.771, 6.191], [3.615, 0.023, 8.546], [10.05, 6.178, 10.295], [8.544, 1.323, 6.307], [1.654, 8.799, 6.811], [7.317, 7.693, 6.288], [6.32, 3.353, 6.343], [6.445, 5.651, 12.577], [5.192, 4.473, 9.16], [10.498, 6.438, 8.732], [6.264, 5.932, 11.015], [8.897, 5.071, 10.203], [3.289, 8.769, 6.642], [4.272, 9.977, 7.16], [6.726, 8.352, 10.25], [1.575, 9.156, 14.542], [5.431, 4.9, 13.559], [1.027, 1.058, 6.022], [5.891, 3.05, 9.378], [3.034, 5.487, 8.208], [4.88, 2.114, 10.245], [7.544, 6.204, 6.931], [5.531, 2.328, 15.341], [8.376, 9.32, 8.171], [5.052, 1.38, 11.702], [8.376, 3.862, 11.159], [3.107, 3.1, 7.317], [0.102, 6.146, 7.152], [7.594, 2.522, 5.758], [7.888, 10.376, 5.891], [9.504, 2.882, 11.603], [9.104, 5.886, 6.624], [1.35, 9.315, 8.353], [2.065, 1.401, 11.76], [9.805, 0.204, 9.992], [0.772, 5.476, 11.138], [2.081, 4.222, 7.852], [1.308, 1.248, 7.628], [0.946, 4.78, 6.845], [2.177, 1.953, 5.244], [1.733, 3.004, 11.754], [8.712, 1.345, 7.951], [6.752, 9.764, 11.022], [7.343, 9.203, 6.891], [6.665, 4.953, 6.35], [7.266, 3.194, 10.178], [1.139, 9.95, 5.764], [5.302, 10.28, 11.516], [4.039, 5.523, 9.445], [8.544, 0.18, 9.075], [5.803, 9.532, 7.283], [6.145, 2.661, 7.821], [0.892, 7.412, 6.503], [7.179, 6.339, 8.51], [6.702, 7.036, 13.365], [1.459, 3.73, 9.281], [0.91, 0.076, 14.213], [2.012, 0.276, 8.739], [4.918, 3.121, 5.506], [3.261, 5.028, 10.784], [10.025, 1.533, 5.662], [1.946, 0.858, 10.229], [6.91, 9.233, 17.315], [9.837, 0.087, 14.538], [3.613, 2.255, 6.017], [4.694, 6.996, 9.385], [7.803, 9.676, 12.225], [2.023, 9.179, 21.717], [9.029, 7.507, 22.847], [0.29, 5.071, 21.238], [0.425, 8.097, 19.03], [8.909, 2.11, 20.57], [9.122, 1.242, 16.299], [9.038, 4.081, 21.744], [2.624, 5.435, 15.604], [8.941, 6.973, 18.963], [7.28, 6.262, 22.975], [3.03, 3.779, 14.634], [7.271, 0.778, 20.48], [5.527, 1.115, 22.421], [8.407, 2.294, 14.692], [7.913, 8.554, 18.408], [0.017, -0.06, 17.036], [1.062, 0.402, 12.54], [3.415, 2.335, 17.018], [3.77, -0.22, 22.254], [7.271, -0.221, 22.265], [5.526, 7.516, 22.84], [2.717, 9.581, 18.197], [3.725, 3.286, 20.103], [0.827, 5.376, 14.877], [1.649, 1.378, 14.784], [3.782, 8.702, 23.557], [9.322, 2.022, 18.41], [9.03, 1.111, 22.437], [1.857, 6.559, 18.775], [3.598, 1.948, 15.116], [4.126, 0.571, 18.052], [3.79, 5.074, 21.237], [3.703, 5.696, 19.226], [2.029, 1.115, 22.419], [7.44, 5.764, 19.276], [2.018, 6.608, 21.04], [4.16, 3.888, 18.064], [3.777, 0.722, 20.336], [9.51, 6.406, 17.141], [7.651, -0.056, 16.544], [2.09, 2.175, 20.72], [5.54, 4.088, 21.734], [2.183, 7.149, 16.921], [0.269, -0.223, 22.264], [5.52, 6.608, 21.034], [3.779, 6.26, 22.978], [2.146, 4.556, 17.524], [0.275, 8.697, 23.565], [3.988, 0.037, 15.986], [6.764, 3.207, 14.231], [7.269, 8.7, 23.566], [7.393, 4.938, 15.343], [2.039, 4.085, 21.736], [0.28, 6.256, 22.984], [7.304, 3.237, 20.205], [7.295, 5.072, 21.237], [0.293, 3.119, 20.284], [6.153, 2.088, 12.596], [7.72, 4.572, 12.52], [5.528, 9.18, 21.705], [5.826, 6.347, 15.332], [0.244, 0.504, 20.408], [9.422, 5.37, 15.559], [0.878, 10.075, 18.703], [5.649, 2.193, 20.654], [2.026, 7.511, 22.846], [4.79, 5.14, 16.63], [9.264, 7.029, 14.471], [10.092, 3.396, 16.377], [9.032, 6.604, 21.039], [9.023, 9.175, 21.72], [0.452, 3.282, 18.17], [6.401, 7.964, 16.358], [0.694, 3.3, 13.934], [3.091, 8.718, 15.881], [8.578, 7.946, 12.893], [10.19, 8.447, 15.925], [1.71, 1.724, 18.69], [8.867, 1.066, 12.687], [5.597, 7.353, 19.022], [10.23, 2.317, 9.513], [0.267, 5.348, 19.176], [5.336, 2.219, 18.584], [3.916, 6.978, 14.918], [9.626, 7.487, 11.107], [0.538, 9.198, 10.87]]}, "run_times": ["melt and quench of 2 cells with the learned potential PET-MAD, 64 runs (158 atoms): 2,750 to 7,012 s each on 4 vCPUs (AMD EPYC, Intel Xeon).", "r²SCAN relaxation, 126 runs (158 atoms): 117 to 786 s each on 16 vCPUs (AMD EPYC, Intel Xeon).", "HSE06 single point, 4 runs (158 atoms): 365 to 646 s each on 16 vCPUs (AMD EPYC)."]}